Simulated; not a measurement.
{"film": "amorphous In–Ga oxide (In:Ga = 2:1)", "defect": "one added H", "method": "Plane-wave PAW DFT in VASP 6.6.1, with the potentials In_d, Ga_d_GW, Zn, O and H, at 450 eV, in a periodic amorphous cell of about 72 metal atoms, made self-consistent at the one k-point (¼, ¼, ¼). Each run begins with a rough one in PBEsol, which in a charged cell gives a BRMIX warning, as it starts from neutral atoms. Every run is a single point at a structure that r²SCAN relaxed in our DFT code, in a cell that a learned potential had quenched. A defect's structure is a minimum from a search about one site. It needn't be the lowest there, nor its charge the stable one. The cell has one defect for about 100 O, and a uniform background cancels any charge. Its O are matched to the perfect film's by the least movement, which also names any vacant site, and a distance from the defect is from the nearest of that site and its H. r²SCAN and LAK are meta-GGAs, and HSE06 is a screened hybrid. A shift is a core electron's binding energy, as XPS sees it, less its element's mean in the perfect cell. An initial-state shift has no hole, and is that of the depth of r²SCAN's 1s level, for the metals too. A shift with the hole comes from the cost in total energy of taking an electron from one atom's O 1s, In 3d, Ga 2p or Zn 2p shell and out of the cell, while the valence electrons relax, without spin, and the atoms and the other core electrons are held. That cost less the 1s level's depth is set against its mean over eight O, or two atoms of that metal, drawn at random from the perfect cell, and the difference is added to the initial-state shift. A defect's cell is aligned with the perfect one on the levels of the half of the atoms that lie furthest from the defect. The atoms described are any hydroxyl's O, the nearest metal to any H on metal and, where electrons are trapped, the nearby metal or pair of metals whose spheres gain most s electrons in r²SCAN. Beside an H, those must also match the metals that hold the electrons in our DFT code. If that leaves no O or no metal, the most changed one is added, which is that within 4 Å whose 1s level the defect moves most, up or down. In, Ga and Zn count as bonded to O within 2.65, 2.35 and 2.5 Å, and to H within 2.45, 2.2 and 2.25, and H to O within 1.3.", "film's_making": "The film is modelled by 8 cubic, periodic and stoichiometric cells of 180 atoms, with no surface and no hydrogen of their own. A learned potential cooled each from a melt, at 10 K/ps from 1,900 to 700 K, at no pressure. r²SCAN relaxed the cells to zero pressure, though a cube keeps a shear stress of about 1 GPa, and aged them: it put a vacancy (neutral, and +2) or a proton at each O, or a hydride beside each metal atom, relaxed, undid that and relaxed again, and kept any form that was over 0.04 eV lower with no O–O or metal–metal bond. A wider search can still find lower ones. A sputtered or ALD film isn't made so, and its structure may differ.", "known_errors": "An initial-state shift can have the wrong sign beside a defect: in our first 450 or so defects, r²SCAN's hole added 0.4 to 1.0 eV at a hydroxyl, and took 0.3 to 1.0 eV from a metal with trapped electrons, 0.2 ± 0.1 from a hydride's metal and 0.1 ± 0.2 from an O beside a vacancy. Beside a charged defect that was alone, with no free carriers, the shifts would be roughly 0.2 eV higher for each positive charge and lower for each negative one, which can be 100% of them, and that isn't added. The few drawn atoms leave the zero of the shifts with a hole unsure by about 0.04 eV, or 8% of a shift of 0.5 eV. In five defects' cells, a cutoff of 600 eV or four k-points moved r²SCAN's shifts by at most 0.01 eV, or 2% of their mean size. Between gases, such shifts were within about 5% of those of PySCF with all electrons, though each metal had only two or three gases. No larger cell was tried, and no second code has repeated a film.", "lab_check": "Against hydroxyls' measured O 1s shifts in eight crystalline hydroxides and oxyhydroxides, r²SCAN's were 14% (0.16 eV) off on average, mostly too small, which passes our bar of 25%. LAK's and HSE06's were 12% off. In amorphous InGaZnO₄, ZnGa₂O₄ and ZnAl₂O₄, seven separations of O 1s from a metal's line, less the same in that metal's own oxide, were 92% (0.23 eV) off in r²SCAN, which misses that bar, though the sources themselves scatter by 0.1 to 0.3 eV. The shifts of metal–metal bonds in GaSe and InSe had the right sign and were 33% too small, but are too few for a test. No shift at a vacancy or a hydride was checked.", "series": "XPS shifts: added H atoms in amorphous In–Ga oxide (In:Ga = 2:1)", "cell": {"name": "cell 8, site 142", "atoms_with_no_defect": "In48 Ga24 O108", "side_Å": 13.11, "film's_density_g/cm³": 6.44}, "charge": "+1", "hydrogen_is": "a hydroxyl", "atoms_within_4_Å_of_the_defect_or_described_below,_by_their_numbers_in_this_cell,_xyz_in_Å": "H 180: 0.00 0.00 0.00; O 95: 0.83 0.04 0.55; O 165: -1.02 -0.17 -1.46; O 115: -1.25 -1.60 1.06; In 42: 0.81 -2.04 0.97; O 137: -0.01 2.40 0.14; In 14: 1.86 1.25 -0.93; In 39: 0.14 1.62 2.13; Ga 61: -2.29 -1.40 -0.45; Ga 70: 0.17 -0.40 -2.90; In 44: -1.31 2.07 -1.69; O 122: 1.99 -0.61 -2.21; O 88: 0.61 1.56 -2.65; O 117: -3.36 0.06 -0.03; O 170: 0.30 -3.27 -0.87; O 142: -0.08 -0.29 3.39; O 93: -2.00 1.24 2.64; O 151: 2.82 -2.26 0.00; In 20: -2.08 -0.91 2.87; O 156: 3.62 0.94 0.18; In 1: -3.21 1.99 1.14; O 150: 2.22 1.87 2.69", "atoms": [{"line": "O 1s of atom 95", "is": "a hydroxyl's O", "neighbours_(and_how_many_O_each_metal_has)": "In at 2.12 Å (6 O), In at 2.17 Å (6 O), In at 2.34 Å (6 O); H at 0.998 Å", "from_the_defect_Å": 1.0, "in_the_perfect_film": "In at 2.08 Å (6 O), In at 2.12 Å (6 O), In at 2.19 Å (6 O)", "moved_from_there_Å": 0.76, "initial-state_shift_in_r²SCAN_eV": 0.91, "of_which_the_change_from_the_perfect_film_eV": 1.21, "shift_with_the_hole_eV": {"r²SCAN": 1.42, "LAK": 1.54, "HSE06": 1.44}}, {"line": "In 3d of atom 39", "is": "the most changed metal within 4 Å", "neighbours": "O at 2.14, 2.17, 2.19, 2.23, 2.30 and 2.34 Å; nearest metal In at 3.10 Å", "from_the_defect_Å": 2.68, "in_the_perfect_film": "O at 2.16, 2.19, 2.22, 2.22, 2.28 and 2.28 Å; nearest metal In at 3.13 Å", "moved_from_there_Å": 0.14, "initial-state_shift_in_r²SCAN_eV": 0.28, "of_which_the_change_from_the_perfect_film_eV": 0.21, "shift_with_the_hole_eV": {"r²SCAN": 0.26, "LAK": 0.27, "HSE06": 0.22}}], "other_atoms_within_4_Å": {"columns": "the atom (and its neighbours), its distance from the defect in Å, its initial-state shift in r²SCAN, and the change in that from the perfect film, in eV", "rows": ["O 165 (InGa2) 1.79 -0.19 0.18", "O 115 (In2Ga) 2.29 -0.44 -0.10", "In 42 (6 O) 2.40 0.52 0.08", "O 137 (In4) 2.41 -0.13 0.01", "In 14 (6 O) 2.43 0.32 0.17", "Ga 61 (5 O) 2.72 -0.13 0.00", "Ga 70 (5 O) 2.93 0.04 0.11", "In 44 (6 O) 2.98 -0.35 0.07", "O 122 (In2Ga2) 3.04 0.25 -0.01", "O 88 (In3Ga) 3.14 -0.18 0.10", "O 117 (InGa2) 3.36 -0.12 0.02", "O 170 (In3Ga) 3.39 0.10 0.07", "O 142 (In2Ga) 3.40 -0.34 0.07", "O 93 (In4) 3.54 0.28 0.07", "O 151 (In3Ga) 3.62 -0.02 0.07", "In 20 (6 O) 3.66 0.10 -0.01", "O 156 (In2Ga) 3.75 0.19 0.11", "In 1 (5 O) 3.95 -0.13 0.00", "O 150 (In2Ga2) 3.95 0.61 0.15"]}, "initial-state_shifts_in_r²SCAN_of_the_cell's_107_O_other_than_a_hydroxyl's": {"mean_change_from_the_perfect_film_of_the_12_within_4_Å_eV": 0.06, "greatest_eV": {"here": 0.81, "at_the_same_sites_in_the_perfect_film": 0.8}, "number_over_+0.8_eV": {"here": 1, "at_the_same_sites_in_the_perfect_film": 1}}, "rough_addition_to_the_shifts_beside_the_defect_if_it_were_alone,_with_no_background_or_free_carriers,_as_a_point_charge_in_the_film's_calculated_static_permittivity_eV": 0.17, "mean_seconds_for_one_hole_on_16_vCPUs,_with_the_last_two_starting_from_r²SCAN's_orbitals": {"the start in PBEsol": 226, "r²SCAN": 376, "LAK": 544, "HSE06": 2127}, "run_times": ["r²SCAN ground state, with core levels and field gradients, in VASP, 2 runs (180 to 181 atoms): 558 to 670 s each on 16 vCPUs (Intel Xeon).", "single points with a core hole in r²SCAN, then LAK, then HSE06, in VASP, 2 runs (181 atoms): 2,905 to 3,645 s each on 16 vCPUs (AMD EPYC, Intel Xeon).", "LAK ground state, with core levels and field gradients, in VASP (181 atoms): 985 s on 16 vCPUs (AMD EPYC).", "HSE06 ground state, with core levels and field gradients, in VASP (181 atoms): 3,617 s on 16 vCPUs (AMD EPYC)."]}